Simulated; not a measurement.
{"formula": "ZrWIr6", "space_group": "P-6m2", "property": "optical response and colour of a metal", "method": {"name": "r²SCAN", "program": "dft", "known_error": "In our tests on 21 metals, its reflectance near 633 nm missed the measured one by 4 percentage points in the median, but by 19 to 28 in copper, TiN and AuAl₂, and in an earlier test by 38 in VN."}, "notes": ["The spectrum is that of independent particles, without local fields or spin–orbit coupling. The free electrons' damping isn't calculated, but taken as 0.1 eV. The transitions between bands are smeared by 0.1 eV, and their lifetimes, which would smooth peaks and dips, are left out.", "A reflectance is a flat surface's at normal incidence, and the colour is that of its mirror reflection in daylight. They and ε are means over polarisations. The film is free-standing and has that mean ε, and the sunlight is AM1.5G. The sphere is far smaller than the wavelength, and a value for a range is a mean over photon energy.", "The lowest plasmon is taken as the first energy at which ε₁ rises through zero with an ε₂ under 2, or under 5 if that zero is sharp."], "values": {"unscreened_plasma_energy_of_free_electrons_eV": 4.99, "least_unscreened_plasma_energy_over_polarisations_eV": 4.69, "polarisation_of_plasmon_and_onset": "along c", "lowest_plasmon_eV": null, "interband_onset_eV": null, "reflectance_percent": {"450 nm": 60, "550 nm": 58, "633 nm": 58, "650 nm": 58}, "permittivity_at_633_nm": {"ε1": 13, "ε2": 34}, "interband_ε2": {"0.5 eV": 37, "0.75 eV": 34, "1 eV": 29, "1.25 eV": 33, "1.5 eV": 30, "2 eV": 33, "3 eV": 29, "5 eV": 17}, "colour_CIELAB": {"L*": 81, "a*": 0, "b*": -2, "C*": 2}, "sunlight_absorbed_by_an_opaque_piece_percent": 41, "daylight_through_a_10_nm_film_percent": 12, "width_of_hyperbolic_range_eV": 0.0, "absorption_of_a_small_sphere_in_water_um2_per_um3": {"400 to 700 nm": 7.1, "700 to 1350 nm": 3.4}, "mean_interband_ε2_from_800_to_2500_nm": 32}, "structure": {"cell": {"a": 5.56, "c": 4.466}, "sites": [["Zr", "1a", 0, 0, 0], ["W", "1d", "1/3", "2/3", 0.5], ["Ir", "3j", 0.5001, 0.4999, 0], ["Ir", "3k", 0.8269, 0.1731, 0.5]], "relaxed_in": "r²SCAN", "starting_structure": "a guess, made by putting other elements into another crystal's structure, and relaxing or resizing it with learned potentials"}, "ground_state": {"method": "r²SCAN", "program": "dft", "energy_above_hull_meV_per_atom": 0, "magnetic_order": "none"}, "notes_on_the_results": {"notes": ["The free electrons' plasma energy is 4.99 eV (4.7 across c and 5.5 along c). The plasmon is given for light polarised along c, where the crystal conducts best. That polarisation's ε₁ first rises through zero at 0.98 eV, but with an ε₂ of 25 that is too damped to count as a plasmon. That polarisation has no plasmon up to 24 eV.", "Up to 8 eV, the mean ε₂ of the transitions between bands has a local peak of 36 at 2.4 eV. For light polarised along c, the ε₂ of the transitions between bands is already over 1 at 0.3 eV, the lowest energy that is looked at, so no onset is given.", "The absorption of a small sphere of it in water has no strong, clear peak between 0.5 and 5 eV, but rises to 30 μm² per μm³ by 5 eV. The sphere's plasmon needs ε₁ near −3.5 and a small ε₂.", "From 2.52 eV to 3.27 eV, ε₁ is negative for one polarisation and positive for another, and that is the widest of several such stretches. But to count as hyperbolic it has to be larger in size than ε₂ in both, and no such range is 0.05 eV wide. Within that stretch it comes nearest at 2.96 eV, where ε is 5.7 + 29i across c and −5.8 + 28i along c."]}, "run_times": {"this_property": ["r²SCAN single point with independent-particle optics (8 atoms, 640 k-points, 77 empty bands, k·p interpolation between the k-points): 30 min on 4 vCPUs (AMD EPYC)."]}}